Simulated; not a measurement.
{"formula": "MgCu2Zn10", "space_group": "Fmmm", "property": "Bader charges", "method": {"name": "r²SCAN, with Bader's analysis of the density", "program": "our DFT code", "known_error": "In our tests on over 100 crystals, our DFT code's and VASP's mean charges of an element differed by 0.01 e in the median, and by about 0.3 e at most, in perchlorates, where our DFT code's match a calculation with all the electrons."}, "notes": ["Sites are numbered by element in the order of the structure's list, and are given only where an element's atoms differ by 0.05 e or more.", "A Bader charge is not an oxidation state: in a salt it's usually smaller, and in an alloy it also counts how the atoms share the space.", "Our own script averages the atoms' charges, and gives any maximum of the density on a bond between two like atoms of a non-metal or metalloid to those atoms.", "Electrons between the atoms, as in an electride, count as an atom's unless the density has a maximum there."], "structure": {"cell": {"a": 5.047, "b": 12.056, "c": 12.308}, "sites": [["Mg", "4a", 0, 0, 0], ["Cu", "8e", 0.25, 0.25, 0], ["Zn", "8d", 0.25, 0, 0.25], ["Zn", "16m", 0, 0.1104, 0.3926], ["Zn", "16m", 0, 0.1776, 0.1698]], "relaxed_in": "r²SCAN", "starting_structure": "a calculated one from the Alexandria database"}, "values": {"mean_charges_e": {"Mg": 1.62, "Cu": -0.3, "Zn": -0.1}, "charges_of_unlike_sites_e": {"Zn1": -0.17, "Zn2": -0.13, "Zn3": -0.04}, "mean_basin_volumes_Å3": {"Mg": 6.8, "Cu": 13.8, "Zn": 15.3}}, "ground_state": {"method": "r²SCAN", "program": "our DFT code", "energy_above_hull_meV_per_atom": 38, "magnetic_order": "none"}, "run_times": {"this_property": ["Our DFT code, r²SCAN single point with Bader charges (13 atoms, 500 k-points): 19 s on 16 vCPUs (AMD EPYC)."]}}